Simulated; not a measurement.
{"title": "A matched pair for the selective deposition of Mo: MoO₂Cl₂, with SiMe₃(NMe₂) as the inhibitor, on hydroxylated SiGe and on HfO₂", "precursor": "MoO₂Cl₂ [dichlorodioxomolybdenum]", "inhibitor": "SiMe₃(NMe₂) [(dimethylamino)trimethylsilane]", "co-reactant": "H₂ [hydrogen]", "series": ["Selective deposition: MoO₂Cl₂ [dichlorodioxomolybdenum], after SiMe₃(NMe₂) [(dimethylamino)trimethylsilane], on two surfaces. The first is each member in turn, and the second is amorphous HfO₂ with 6.7 OH per nm²"], "method": "Plane-wave PAW DFT, on periodic slabs. Learned potentials quenched any glass and proposed the poses and paths, and r²SCAN+rVV10 refined the lowest, so it gives the structures, bond lengths and charges. The other functionals' energies are single points on those structures, with hybrids only where the slab has a gap. A lower pose or path may exist, and only a few sorts of first reaction were searched. On a layer those were up to three sorts at what is left of the surface, and one attack on the inhibitor.", "known_errors": "Such calculations failed our test of whether they predict a measured selectivity. A kinetic rule, which we fixed beforehand, turned their energies into a call of growth on one surface, on the other, or with no selectivity. It was right for 22 of 50 published cases (44%), where always saying “no selectivity” is right for 25. Of the 25 selective cases it got 6 and had 3 backwards, and it called 9 of the other 25 selective. Where all the functionals agreed it was right for 19 of 38. On 24 further cases it got 11, as does that same guess. This tests the slabs, the energies and that rule together, and says nothing of any one energy's accuracy. The simpler comparisons of rates that are given here weren't tested themselves, and neither they nor the methods' agreement should be read as a forecast of whether or where a film grows. Each surface is one small, ideal patch, which is taken to stay as it is. A rate is that of the most reactive site that was found, however scarce, so a face with few such sites can seem as reactive as one with many. Steps, grain boundaries, dirt, later reactions, the precursor's decomposition in the gas and the growth of nuclei are left out, so a ratio of first steps' rates isn't a film's selectivity. This method's transition states missed our check against measurements: r²SCAN+rVV10 put 18 of 19, mostly of small molecules on silicon and metals, lower against the gas than experiments do, and was off by 0.38 eV on average (76% of their mean size, or 3.7 decades in a rate at 250 °C), and rev-vdW-DF2 by 0.30 eV (59%). A second check judged r²SCAN+rVV10's mean errors by pass marks that we fixed beforehand. Its measurements are mostly of small molecules, and its desorptions mostly of weakly bound ones, near 200 K. The 55 free-energy barriers to desorption from metals were 22% off, mostly too high, which passes, but is no better than guessing one value for all (rev-vdW-DF2 was 30% off, mostly too low, and misses). Without Au and Ag r²SCAN+rVV10's error is 32%, which would miss. The 31 on bare oxides and graphite were 18% off, which passes (rev-vdW-DF2 was 29% off, and misses). The 20 prefactors of desorption were 1.5 decades off, mostly too high, which only just passes, but is no better than guessing one value for all. The 16 free-energy barriers to a first reaction on metals were 26% off, mostly too low, which misses (rev-vdW-DF2 was 26% off, mostly too low, and misses). The 14 free-energy barriers to a layer's decomposition on metals were 51% off, mostly too high, which misses, and is no better than guessing one value for all (rev-vdW-DF2 was 50% off, and misses). The worst was four times too high, in a perfect layer that left its fragments no free site, and 3 more layers gave no value. The 10 chances that a precursor reacts at a collision were 4.2 decades off, too high in 8, which misses, and is no better than guessing one value for all (rev-vdW-DF2 was 4.0 decades off, too high in 8, and misses). About half of those references are our estimates from the dose that saturates a face, whereas the calculation is for its best site. The 12 chances that H₂ or CH₄ reacts at a collision with a metal were 1.6 decades off, too high in 12, which passes (rev-vdW-DF2 was 1.0 decades off, too high in 10, and passes). The 43 full layers' densities were 27% off, which misses. On metals the outcome was right for 42 of 43 molecules that react on heating, and 18 of 27 that leave whole, which misses. Another 5 of its slowest cases hadn't ended. No rate was checked for a precursor of Mo, Ru or Hf, on a native oxide, or for any precursor on a layer.", "definitions": "Energies are electronic ones, in eV, with no zero-point term. A binding energy, a top and a reaction energy count from the surface and the molecule apart, and are negative where they lie lower. A reaction's top is its highest saddle, or what stands in for one, and its products may lie higher still. Its barrier is that top above the whole molecule's bound state, as it's given. No barrier was searched between that state and the gas or a path's start, so the desorption barrier is taken as the binding's size. A reaction's values are those of the site where its path was followed, and its product may lie lower at another. A table of the fastest reaction's rates takes each method's own fastest at each temperature. But on a layer each reaction's way in from the gas was followed too, and gives the top where it's the harder step. A layer's loss counts from the intact layer, with any co-reactant apart. It's that of one of the better-held molecules, so a weaker one may go sooner, and the last ones later. A method that has no value for it is given r²SCAN+rVV10's in the fates. Those and the uptakes are a freshly dosed layer's, before any co-reactant. A star marks what is bound to the surface, and ·H a molecule or ligand that has taken up a hydrogen.", "rates": {"about": "Rates are by transition-state theory, from each named method's energies on r²SCAN+rVV10's structures, with a value for each temperature. The spread is the range of the methods' logarithms. rev-vdW-DF2 and optB88-vdW are close kin, so their agreement shows little. Gases are ideal, with their translation, rigid rotation, symmetry number and spin. Calculated vibrations are r²SCAN+rVV10's harmonic ones, of the whole molecule and of the surface's light atoms that it engages. A small imaginary one counts as real, and any under 50 cm⁻¹ is raised to that. Vibrations from the clean face are r²SCAN+rVV10's harmonic ones for the same sort of state without the inhibitor, so they leave out any entropy that crowding takes. Estimated vibrations come from a rule of ours, which turns a gas's rigid motions into soft vibrations and is fitted to calculated ones, so their prefactors are only typical ones. On 919 calculated states, most of them outside that fit, it misses the free energy's thermal part by 12% on average (about 13-fold in a rate at 280 °C), and by far more with bulky ligands, so it's shifted to match a like calculated state where there is one. Every site is taken to cover 0.2 nm², to match the calculated one, to ignore its neighbours and to trap each molecule that strikes it while it's empty. Desorption follows from that by detailed balance. “At once” marks a constant over kT/h, about 10¹³ s⁻¹, where this theory fails and no spread is given. A reaction's rate is how fast an unreacted site is converted for good, if that were its only reaction. A product can fall back until its by-product leaves, or until a further step uses it up, which is assumed to take a second. Only the time that a site spends unreacted is counted, so a rate can exceed that step's. A layer's group that leaves as a molecule counts as lost only once it's in the gas. The rate includes the wait for a molecule, so it can't exceed the collisions, and methods that all reach that limit may still differ on the barrier. Tunnelling, other conformers and a weakly bound molecule's free gliding are left out, so the spread isn't the whole error. These are single steps on an ideal face, and not rates of growth.", "celsius": [250, 400, 550], "pressures_Pa": {"precursor": 10, "inhibitor": 100, "co-reactant": 100}}, "surfaces": {"hydroxylated SiGe": {"is": "Si₀.₅Ge₀.₅(100), with OH on each dimer's Si and H on its Ge, on alternate sides of the row", "note": "The alloy is one random arrangement, with each layer half Ge and every dimer Si–Ge, whereas Ge gathers at a real face.", "slab's_band_edges_from_the_vacuum_eV": {"r²SCAN+rVV10": {"highest_filled": -4.72, "lowest_empty": -3.24}, "HSE06-D3(BJ)": {"highest_filled": -4.98, "lowest_empty": -3.09}}}, "HfO₂": {"is": "amorphous HfO₂ with 6.7 OH per nm²", "note": "This is one patch of 1.2 nm² of one glass, whose sites differ from each other and from other patches'.", "slab's_band_edges_from_the_vacuum_eV": {"r²SCAN+rVV10": {"highest_filled": -5.69, "lowest_empty": -1.4}, "HSE06-D3(BJ)": {"highest_filled": -6.39, "lowest_empty": -1.07}}}}, "precursor_on_the_clean_surfaces": {"hydroxylated SiGe": {"cell": "1.22 nm², 84 atoms before the gas, 2×2 k-points and 540 eV", "doubts": ["Some of these results are doubtful; see the notes after them."], "whole_molecule": {"held_by": "1 bond between its Mo and the face's O, 1 hydrogen bond between its O and the face's H and 1 hydrogen bond between its Cl and the face's H", "shortest_distances_Å": {"its Mo to the face's O": 2.36, "its O to the face's H": 1.96, "its Cl to the face's H": 2.57}, "binding_energy_eV": {"r²SCAN+rVV10": -0.92, "rev-vdW-DF2": -0.77, "optB88-vdW": -0.92, "HSE06-D3(BJ)": -1.06, "spread": "0.29 eV (32%)"}, "vibrations": "calculated", "desorption": {"log10_prefactor_per_second_at_400_C": 17.4, "log10_rate_constant_per_second": {"r²SCAN+rVV10": [9.8, 11.6, 12.6], "rev-vdW-DF2": [11.4, 12.7, "at once"], "optB88-vdW": [9.9, 11.6, 12.6], "HSE06-D3(BJ)": [8.5, 10.5, 11.8], "spread": [2.9, 2.2, null]}}}, "fastest_reaction_by_r²SCAN+rVV10_at_400_C": {"equation": "O–H* + MoO₂Cl₂ → O–MoO₂Cl* + HCl", "sort": "exchange of its Cl with the face's O–H", "lengths_at_its_top_Å": {"O–H, parting": 1.25, "H–Cl, forming": 1.51, "Mo–O, forming": 1.96}, "reaction_energy_with_the_by_product_in_the_gas_eV": {"r²SCAN+rVV10": -0.48, "rev-vdW-DF2": -0.47, "optB88-vdW": -0.56, "HSE06-D3(BJ)": -0.63, "spread": "0.16 eV (33%)"}, "desorption_barrier_of_the_by_product_eV": {"r²SCAN+rVV10": 0.43, "rev-vdW-DF2": 0.4, "optB88-vdW": 0.45, "HSE06-D3(BJ)": 0.46, "spread": "0.06 eV (14%)"}, "vibrations": "calculated", "log10_prefactor_per_second_at_400_C": 12.7}, "other_reactions": [{"equation": "Ge–H* + MoO₂Cl₂ → Ge–(MoO₂Cl₂·H)*", "r²SCAN+rVV10": {"reaction_energy_eV": -0.67}, "notes_on_the_results": {"doubts": ["At 400 °C its product mostly falls back."]}}, {"equation": "MoO₂Cl₂ → MoO₂Cl* + Cl*, opening one of the face's Si–Ge bonds", "r²SCAN+rVV10": {"reaction_energy_eV": -0.83}, "notes_on_the_results": {"doubts": ["At 400 °C its product mostly falls back."]}}, {"equation": "MoO₂Cl₂ → MoOCl₂(H)* + O*, with what it took from the face in brackets, with further changes of bonds", "r²SCAN+rVV10": {"reaction_energy_eV": -1.58}, "notes_on_the_results": {"doubts": ["At 400 °C its product mostly falls back.", "Bonds other than its own changed too, and the energies include that."]}}, {"equation": "O–H* + MoO₂Cl₂ → O–MoOCl₂(OH)*", "r²SCAN+rVV10": {"reaction_energy_eV": -0.96}, "notes_on_the_results": {"doubts": ["At 400 °C its product mostly falls back."]}}, {"equation": "Ge–H* + MoO₂Cl₂ → Ge–MoO₂Cl* + HCl", "doubts": ["Some of these results are doubtful; see the notes after them."], "r²SCAN+rVV10": {"reaction_energy_with_the_by_product_in_the_gas_eV": 0.3, "the_same_with_the_product_settled_to_a_lower_form_which_the_rates_do_not_use_eV": 0.02}, "notes_on_the_results": {"doubts": ["Another proposed path, which might be lower, came to nothing in DFT.", "Bonds other than its own changed too, and the energies include that."]}}], "notes_on_the_results": {"doubts": ["The search for poses also met a reacted state at about -1.8 eV in r²SCAN+rVV10, below the bound molecule and every product on the surface that is given. No path to it is given, so the molecule may be held more firmly than these values and rates suggest."]}}, "HfO₂": {"cell": "1.19 nm², 105 atoms before the gas, 1×1 k-points and 540 eV", "doubts": ["Some of these results are doubtful; see the notes after them."], "whole_molecule": {"held_by": "2 bonds between its Mo and the face's O, 1 bond between its O and the face's Hf, 1 hydrogen bond between its Cl and the face's H and 1 hydrogen bond between its O and the face's H", "shortest_distances_Å": {"its Mo to the face's O": 2.07, "its O to the face's Hf": 2.21, "its Cl to the face's H": 2.14}, "its_most_stretched_bond": "Mo–Cl, by 9%", "bader_charge_of_the_bound_molecule_e": -0.22, "binding_energy_eV": {"r²SCAN+rVV10": -1.92, "rev-vdW-DF2": -1.5, "optB88-vdW": -1.7, "HSE06-D3(BJ)": -1.88, "ωB97M-V": -1.86, "spread": "0.42 eV (22%)"}, "vibrations": "calculated", "desorption": {"log10_prefactor_per_second_at_400_C": 18.1, "log10_rate_constant_per_second": {"r²SCAN+rVV10": [0.8, 4.7, 7.1], "rev-vdW-DF2": [4.8, 7.8, 9.7], "optB88-vdW": [3.0, 6.4, 8.5], "HSE06-D3(BJ)": [1.3, 5.0, 7.4], "ωB97M-V": [1.4, 5.1, 7.5], "spread": [4.0, 3.1, 2.6]}}}, "fastest_reaction_by_r²SCAN+rVV10_at_400_C": {"equation": "O–H* + MoO₂Cl₂ → O–MoO₂Cl* + HCl", "doubts": ["Some of these results are doubtful; see the notes after them."], "sort": "exchange of its Cl with the face's O–H", "lengths_at_its_top_Å": {"O–H, parting": 1.37, "H–Cl, forming": 1.44, "Mo–O, forming": 1.89}, "reaction_energy_with_the_by_product_in_the_gas_eV": {"r²SCAN+rVV10": -1.02, "rev-vdW-DF2": -0.77, "optB88-vdW": -0.89, "HSE06-D3(BJ)": -1.1, "ωB97M-V": -1.01, "spread": "0.33 eV (32%)"}, "the_same_with_the_product_settled_to_a_lower_form_which_the_rates_do_not_use_eV": {"r²SCAN+rVV10": -1.22, "rev-vdW-DF2": -0.93, "optB88-vdW": -1.05, "HSE06-D3(BJ)": -1.31, "ωB97M-V": -1.21, "spread": "0.38 eV (31%)"}, "desorption_barrier_of_the_by_product_eV": {"r²SCAN+rVV10": 0.36, "rev-vdW-DF2": 0.33, "optB88-vdW": 0.36, "HSE06-D3(BJ)": 0.38, "ωB97M-V": 0.28, "spread": "0.10 eV (28%)"}, "vibrations": "calculated", "log10_prefactor_per_second_at_400_C": 12.4, "notes_on_the_results": {"doubts": ["An approximate top stands in for its transition state, so its rate is rough.", "Its top is a saddle that a separate search of ours found, and wasn't converged again here."]}}, "other_reactions": [{"equation": "MoO₂Cl₂ → MoO₂Cl* + Cl*", "doubts": ["Some of these results are doubtful; see the notes after them."], "r²SCAN+rVV10": {"reaction_energy_eV": -1.87}, "notes_on_the_results": {"doubts": ["At 400 °C its product mostly falls back.", "One of its bonds parts where no saddle was located, so its saddle is that of another stage.", "Its saddle is very loose, or another motion's."]}}, {"equation": "O–H* + MoO₂Cl₂ → O–MoOCl₂(OH)*", "doubts": ["Some of these results are doubtful; see the notes after them."], "r²SCAN+rVV10": {"reaction_energy_eV": -1.96}, "notes_on_the_results": {"doubts": ["At 400 °C its product mostly falls back.", "Its reaction energy is that of a lower form of the product, to which no way was calculated."]}}], "notes_on_the_results": {"doubts": ["D3's coefficients for Mo switch near these structures, by a step of about 0.09 eV for each such atom, so HSE06-D3(BJ)'s values are less sure."]}}}, "inhibitor_on_the_clean_surfaces": {"hydroxylated SiGe": {"cell": "1.22 nm², 84 atoms before the gas, 2×2 k-points and 540 eV", "whole_molecule": {"held_by": "1 hydrogen bond between its N and the face's H", "shortest_distances_Å": {"its N to the face's H": 1.64}, "binding_energy_eV": {"r²SCAN+rVV10": -0.86, "rev-vdW-DF2": -0.83, "optB88-vdW": -0.99, "HSE06-D3(BJ)": -0.9, "ωB97M-V": -0.83, "spread": "0.16 eV (19%)"}, "vibrations": "calculated", "desorption": {"log10_prefactor_per_second_at_400_C": 17.8, "log10_rate_constant_per_second": {"r²SCAN+rVV10": [10.6, 12.2, "at once"], "rev-vdW-DF2": [10.9, 12.4, "at once"], "optB88-vdW": [9.4, 11.3, 12.5], "HSE06-D3(BJ)": [10.2, 11.9, 13.0], "ωB97M-V": [11.0, 12.5, "at once"], "spread": [1.6, 1.2, null]}}}, "fastest_reaction_by_r²SCAN+rVV10_at_400_C": {"equation": "O–H* + SiMe₃(NMe₂) → O–SiMe₃* + HNMe₂", "sort": "exchange of its NMe₂ with the face's O–H", "lengths_at_its_top_Å": {"O–H, parting": 1.69, "H–N, forming": 1.04, "Si–O, forming": 2.31}, "reaction_energy_with_the_by_product_in_the_gas_eV": {"r²SCAN+rVV10": -1.01, "rev-vdW-DF2": -0.94, "optB88-vdW": -1.05, "HSE06-D3(BJ)": -1.1, "ωB97M-V": -1.04, "spread": "0.16 eV (16%)"}, "desorption_barrier_of_the_by_product_eV": {"r²SCAN+rVV10": 0.32, "rev-vdW-DF2": 0.3, "optB88-vdW": 0.4, "HSE06-D3(BJ)": 0.35, "ωB97M-V": 0.34, "spread": "0.10 eV (31%)"}, "vibrations": "calculated", "log10_prefactor_per_second_at_400_C": 11.6}, "other_reactions": [{"equation": "Ge–H* + SiMe₃(NMe₂) → Ge–SiMe₃* + HNMe₂", "r²SCAN+rVV10": {"reaction_energy_with_the_by_product_in_the_gas_eV": -0.05}}]}, "HfO₂": {"cell": "1.19 nm², 105 atoms before the gas, 1×1 k-points and 540 eV", "whole_molecule": {"held_by": "1 bond between its N and the face's Hf", "shortest_distances_Å": {"its N to the face's Hf": 2.73}, "its_most_stretched_bond": "Si–N, by 4%", "bader_charge_of_the_bound_molecule_e": 0.02, "binding_energy_eV": {"r²SCAN+rVV10": -1.17, "rev-vdW-DF2": -0.89, "optB88-vdW": -1.18, "HSE06-D3(BJ)": -1.27, "ωB97M-V": -1.31, "spread": "0.42 eV (36%)"}, "vibrations": "calculated", "desorption": {"log10_prefactor_per_second_at_400_C": 19.1, "log10_rate_constant_per_second": {"r²SCAN+rVV10": [9.3, 11.5, 12.9], "rev-vdW-DF2": [12.1, "at once", "at once"], "optB88-vdW": [9.3, 11.5, 12.8], "HSE06-D3(BJ)": [8.4, 10.8, 12.3], "ωB97M-V": [8.0, 10.5, 12.0], "spread": [4.1, null, null]}}}, "fastest_reaction_by_r²SCAN+rVV10_at_400_C": {"equation": "O–H* + SiMe₃(NMe₂) → O–SiMe₃* + HNMe₂", "sort": "exchange of its NMe₂ with the face's O–H", "lengths_at_its_top_Å": {"O–H, parting": 1.67, "H–N, forming": 1.04, "Si–O, forming": 1.85}, "reaction_energy_with_the_by_product_in_the_gas_eV": {"r²SCAN+rVV10": -0.96, "rev-vdW-DF2": -0.85, "optB88-vdW": -0.94, "HSE06-D3(BJ)": -1.02, "ωB97M-V": -0.95, "spread": "0.17 eV (18%)"}, "desorption_barrier_of_the_by_product_eV": {"r²SCAN+rVV10": 0.95, "rev-vdW-DF2": 0.84, "optB88-vdW": 1.01, "HSE06-D3(BJ)": 0.97, "ωB97M-V": 0.93, "spread": "0.17 eV (18%)"}, "vibrations": "calculated", "log10_prefactor_per_second_at_400_C": 11.7}, "other_reactions": [{"equation": "SiMe₃(NMe₂) → SiMe₃* + NMe₂*, with further changes of bonds", "doubts": ["Some of these results are doubtful; see the notes after them."], "r²SCAN+rVV10": {"reaction_energy_eV": -1.41}, "notes_on_the_results": {"doubts": ["Bonds other than its own changed too, and the energies include that.", "Its reaction energy is that of a lower form of the product, to which no way was calculated."]}}]}}, "inhibitor_layers": {"hydroxylated SiGe": {"form": "a layer of SiC₃H₉ from SiMe₃(NMe₂), held by Si–O bonds, in place of some of the face's H (SiMe₃(NMe₂) + H* → SiC₃H₉* + C₂H₇N)", "molecules_in_the_cell": 4, "molecules_per_nm2": 3.3, "height_Å": 3.6, "bonds_to_the_face": {"Si–O": {"for_each_molecule": 1.0, "mean_Å": 1.66}}, "share_of_the_face_hidden_from_above": 0.88, "widest_opening_from_above_Å": 1.4, "widest_opening_with_one_missing_Å": 4.2, "energy_of_adding_the_first_eV": {"r²SCAN+rVV10": -1.09, "rev-vdW-DF2": -0.98, "optB88-vdW": -1.1, "HSE06-D3(BJ)": -1.16, "ωB97M-V": -1.12, "spread": "0.18 eV (17%)"}}, "HfO₂": {"height_Å": 3.5, "bonds_to_the_face": {"Si–O": {"for_each_molecule": 1.0, "mean_Å": 1.66}}, "share_of_the_face_hidden_from_above": 0.76, "widest_opening_from_above_Å": 3.5, "widest_opening_with_one_missing_Å": 5.1, "face's_protons_left_in_the_cell": {"O–H": 5}, "energy_of_adding_the_first_eV": {"r²SCAN+rVV10": -1.02, "rev-vdW-DF2": -0.89, "optB88-vdW": -1.01, "HSE06-D3(BJ)": -1.08, "ωB97M-V": -1.03, "spread": "0.19 eV (19%)"}, "loss_by_heat": {"equation": "C₃H₉OSi* + H* → C₃H₁₀OSi", "note": "In r²SCAN+rVV10 its top is crossed far faster than this, and the rate is set by the escape of what leaves.", "reaction_energy_with_the_by_product_adsorbed_eV": {"r²SCAN+rVV10": 0.79, "rev-vdW-DF2": 0.72, "optB88-vdW": 0.72, "HSE06-D3(BJ)": 0.78, "ωB97M-V": 0.82, "spread": "0.10 eV (13%)"}, "reaction_energy_with_the_by_product_in_the_gas_eV": {"r²SCAN+rVV10": 2.28, "rev-vdW-DF2": 2.02, "optB88-vdW": 2.25, "HSE06-D3(BJ)": 2.31, "ωB97M-V": 2.36, "spread": "0.34 eV (15%)"}, "vibrations": "calculated", "log10_rate_per_molecule_per_second": {"r²SCAN+rVV10": [-2.8, 1.8, 4.7], "rev-vdW-DF2": [-0.3, 3.8, 6.3], "optB88-vdW": [2.0, 4.9], "HSE06-D3(BJ)": [-3.1, 1.6, 4.5], "ωB97M-V": [-3.6, 1.2, 4.2]}}, "loss_by_H₂": {"equation": "C₃H₉OSi* + H₂ → C₃H₁₀OSi + H*", "reaction_energy_with_the_by_product_in_the_gas_eV": {"r²SCAN+rVV10": 2.01, "rev-vdW-DF2": 1.93, "optB88-vdW": 2.15, "HSE06-D3(BJ)": 1.98, "ωB97M-V": 1.98, "spread": "0.22 eV (11%)"}, "vibrations": "calculated", "log10_rate_per_molecule_per_second": {"r²SCAN+rVV10": [-12.2, -8.9, -6.7], "rev-vdW-DF2": [-12.3, -8.9, -6.8], "optB88-vdW": [-12.9, -9.3, -7.1], "HSE06-D3(BJ)": [-12.2, -8.8, -6.7], "ωB97M-V": [-13.1, -9.6, -7.3], "spread": [0.9, 0.8, 0.6]}}}}, "precursor_on_a_full_layer": {"hydroxylated SiGe": {"cell": "1.22 nm², with 132 atoms in the slab and its layer, 2×2 k-points and a cutoff of 540 eV", "doubts": ["Some of these results are doubtful; see the notes after them."], "not_searched": ["The layer leaves no site for exchange of its Cl with the face's O–H.", "The clean face's reaction Ge–H* + MoO₂Cl₂ → Ge–MoO₂Cl* + HCl wasn't searched here.", "The clean face's reaction O–H* + MoO₂Cl₂ → O–MoOCl₂(OH)* wasn't searched here.", "The clean face's reaction MoO₂Cl₂ → MoO₂Cl* + Cl*, opening one of the face's Si–Ge bonds wasn't searched here.", "The clean face's reaction Ge–H* + MoO₂Cl₂ → Ge–(MoO₂Cl₂·H)* wasn't searched here."], "whole_molecule": {"held_by": "no bond or hydrogen bond, going by distances", "shortest_distances_Å": {"its O to an inhibitor's H": 2.58}, "height_of_its_Mo_above_the_undisturbed_layer's_highest_heavy_atom_Å": 2.0, "binding_energy_eV": {"r²SCAN+rVV10": -0.43, "rev-vdW-DF2": -0.36, "optB88-vdW": -0.54, "HSE06-D3(BJ)": -0.47, "spread": "0.18 eV (42%)"}, "vibrations": "estimated", "desorption": {"log10_rate_constant_per_second": {"r²SCAN+rVV10": ["at once", "at once", "at once"], "rev-vdW-DF2": ["at once", "at once", "at once"], "optB88-vdW": [12.6, "at once", "at once"], "HSE06-D3(BJ)": ["at once", "at once", "at once"]}}}, "other_reactions": [{"equation": "O–[C₃H₉Si]* + MoO₂Cl₂ → O–MoOCl₂(O[C₃H₉Si])*, where the inhibitor's group is in square brackets", "notes_on_the_results": {"doubts": ["At 400 °C its product mostly falls back."]}}], "notes_on_the_results": {"doubts": ["D3's coefficients for Mo switch near these structures, by a step of about 0.13 eV for each such atom, so HSE06-D3(BJ)'s values are less sure."]}}, "HfO₂": {"note": "These take the layer as given, though r²SCAN+rVV10 doesn't show it to stay at 400 or 550 °C.", "cell": "1.19 nm², with 141 atoms in the slab and its layer, 1×1 k-points and a cutoff of 540 eV", "not_searched": ["The clean face's reaction O–H* + MoO₂Cl₂ → O–MoOCl₂(OH)* wasn't searched here."], "whole_molecule": {"held_by": "bonding of its Mo to the face's O and hydrogen bonding of its O to the face's H", "shortest_distances_Å": {"its O to the face's H": 1.75, "its Mo to the face's O": 2.07}, "height_of_its_Mo_above_the_undisturbed_layer's_highest_heavy_atom_Å": -3.2, "bader_charge_of_the_bound_molecule_e": -0.25, "binding_energy_eV": {"r²SCAN+rVV10": -1.19, "rev-vdW-DF2": -0.83, "optB88-vdW": -1.09, "HSE06-D3(BJ)": -1.43, "spread": "0.60 eV (50%)"}, "vibrations": "estimated", "desorption": {"log10_prefactor_per_second_at_400_C": 17.8, "log10_rate_constant_per_second": {"r²SCAN+rVV10": [6.8, 9.2, 10.8], "rev-vdW-DF2": [10.3, 12.0, 13.0], "optB88-vdW": [7.7, 10.0, 11.4], "HSE06-D3(BJ)": [4.5, 7.5, 9.4], "spread": [5.8, 4.5, 3.6]}}}, "fastest_reaction_by_r²SCAN+rVV10_at_400_C": {"equation": "O–H* + MoO₂Cl₂ → O–MoO₂Cl* + HCl", "doubts": ["Some of these results are doubtful; see the notes after them."], "sort": "exchange of its Cl with the face's O–H", "lengths_at_its_top_Å": {"O–H, parting": 2.22, "H–Cl, forming": 1.3, "Mo–O, forming": 1.89}, "reaction_energy_with_the_by_product_in_the_gas_eV": {"r²SCAN+rVV10": -0.33, "rev-vdW-DF2": -0.16, "optB88-vdW": -0.36, "HSE06-D3(BJ)": -0.64, "spread": "0.48 eV (145%)"}, "vibrations": "calculated and from the clean face and estimated", "log10_prefactor_per_second_at_400_C": 13.2, "notes_on_the_results": {"doubts": ["Its saddle wasn't followed down to the reactants and the products.", "In the learned potential its products didn't keep the equation's bonds while they lay together on the surface, so only their energy apart is given.", "Other bonds changed too, or an inhibitor was pushed up, and the energies include that."]}}, "other_reactions": [{"equation": "MoO₂Cl₂ → MoO₂Cl* + Cl*", "doubts": ["Some of these results are doubtful; see the notes after them."], "notes_on_the_results": {"doubts": ["At 400 °C its product mostly falls back.", "Other bonds changed too, or an inhibitor was pushed up, and the energies include that."]}}, {"equation": "O–[C₃H₉Si]* + MoO₂Cl₂ → O–MoOCl₂(O[C₃H₉Si])*, where the inhibitor's group is in square brackets", "doubts": ["Some of these results are doubtful; see the notes after them."], "notes_on_the_results": {"doubts": ["At 400 °C its product mostly falls back.", "Its saddle wasn't followed down to the reactants and the products."]}}]}}, "precursor_on_a_layer_with_one_molecule_missing": {"hydroxylated SiGe": {"cell": "1.22 nm², with 120 atoms in the slab and its layer, 2×2 k-points and a cutoff of 540 eV", "doubts": ["Some of these results are doubtful; see the notes after them."], "not_searched": ["The clean face's reaction Ge–H* + MoO₂Cl₂ → Ge–MoO₂Cl* + HCl wasn't searched here.", "The clean face's reaction O–H* + MoO₂Cl₂ → O–MoOCl₂(OH)* wasn't searched here.", "The clean face's reaction MoO₂Cl₂ → MoO₂Cl* + Cl*, opening one of the face's Si–Ge bonds wasn't searched here.", "The clean face's reaction Ge–H* + MoO₂Cl₂ → Ge–(MoO₂Cl₂·H)* wasn't searched here."], "whole_molecule": {"held_by": "bonding of its Mo to the face's O", "shortest_distances_Å": {"its Mo to the face's O": 2.31}, "height_of_its_Mo_above_the_undisturbed_layer's_highest_heavy_atom_Å": -0.8, "binding_energy_eV": {"r²SCAN+rVV10": -0.84, "rev-vdW-DF2": -0.66, "optB88-vdW": -0.88, "HSE06-D3(BJ)": -0.95, "spread": "0.29 eV (35%)"}, "vibrations": "estimated", "desorption": {"log10_prefactor_per_second_at_400_C": 17.9, "log10_rate_constant_per_second": {"r²SCAN+rVV10": [9.9, 11.7, 12.8], "rev-vdW-DF2": [11.7, 13.1, "at once"], "optB88-vdW": [9.5, 11.4, 12.6], "HSE06-D3(BJ)": [8.9, 10.9, 12.2], "spread": [2.8, 2.2, null]}}}, "fastest_reaction_by_r²SCAN+rVV10_at_400_C": {"equation": "O–H* + MoO₂Cl₂ → O–MoO₂Cl* + HCl", "sort": "exchange of its Cl with the face's O–H", "lengths_at_its_top_Å": {"O–H, parting": 1.37, "H–Cl, forming": 1.43, "Mo–O, forming": 1.98}, "reaction_energy_with_the_by_product_in_the_gas_eV": {"r²SCAN+rVV10": -0.15, "rev-vdW-DF2": -0.12, "optB88-vdW": -0.28, "HSE06-D3(BJ)": -0.32, "spread": "0.20 eV (133%)"}, "desorption_barrier_of_the_by_product_eV": {"r²SCAN+rVV10": 0.17, "rev-vdW-DF2": 0.08, "optB88-vdW": 0.16, "HSE06-D3(BJ)": 0.12, "spread": "0.09 eV (53%)"}, "vibrations": "calculated and from the clean face and estimated", "log10_prefactor_per_second_at_400_C": 13.2}, "other_reactions": [{"equation": "O–[C₃H₉Si]* + MoO₂Cl₂ → O–MoOCl₂(O[C₃H₉Si])*, where the inhibitor's group is in square brackets", "r²SCAN+rVV10": {"reaction_energy_eV": -0.35}, "notes_on_the_results": {"doubts": ["At 400 °C its product mostly falls back."]}}], "notes_on_the_results": {"doubts": ["D3's coefficients for Mo switch near these structures, by a step of about 0.11 eV for each such atom, so HSE06-D3(BJ)'s values are less sure."]}}, "HfO₂": {"note": "These take the layer as given, though r²SCAN+rVV10 doesn't show it to stay at 400 or 550 °C.", "cell": "1.19 nm², with 129 atoms in the slab and its layer, 1×1 k-points and a cutoff of 540 eV", "doubts": ["Some of these results are doubtful; see the notes after them."], "not_searched": ["The clean face's reaction O–H* + MoO₂Cl₂ → O–MoOCl₂(OH)* wasn't searched here."], "whole_molecule": {"held_by": "bonding of its Mo to the face's O, bonding of its O to the face's Hf and hydrogen bonding of its Cl to the face's H", "shortest_distances_Å": {"its Mo to the face's O": 2.08, "its O to the face's Hf": 2.37}, "height_of_its_Mo_above_the_undisturbed_layer's_highest_heavy_atom_Å": -3.4, "bader_charge_of_the_bound_molecule_e": -0.22, "binding_energy_eV": {"r²SCAN+rVV10": -1.61, "rev-vdW-DF2": -1.21, "optB88-vdW": -1.47, "HSE06-D3(BJ)": -1.74, "spread": "0.53 eV (33%)"}, "vibrations": "estimated", "desorption": {"log10_prefactor_per_second_at_400_C": 18.7, "log10_rate_constant_per_second": {"r²SCAN+rVV10": [3.4, 6.8, 9.0], "rev-vdW-DF2": [7.2, 9.8, 11.4], "optB88-vdW": [4.7, 7.8, 9.8], "HSE06-D3(BJ)": [2.1, 5.8, 8.1], "spread": [5.1, 4.0, 3.3]}}}, "fastest_reaction_by_r²SCAN+rVV10_at_400_C": {"equation": "O–H* + MoO₂Cl₂ → O–MoO₂Cl* + HCl", "sort": "exchange of its Cl with the face's O–H", "lengths_at_its_top_Å": {"O–H, parting": 1.11, "H–Cl, forming": 1.7, "Mo–O, forming": 1.92}, "reaction_energy_with_the_by_product_in_the_gas_eV": {"r²SCAN+rVV10": -0.74, "rev-vdW-DF2": -0.57, "optB88-vdW": -0.72, "HSE06-D3(BJ)": -0.94, "spread": "0.37 eV (50%)"}, "desorption_barrier_of_the_by_product_eV": {"r²SCAN+rVV10": 0.41, "rev-vdW-DF2": 0.37, "optB88-vdW": 0.47, "HSE06-D3(BJ)": 0.44, "spread": "0.10 eV (24%)"}, "vibrations": "calculated and from the clean face and estimated", "log10_prefactor_per_second_at_400_C": 13.2}, "other_reactions": [{"equation": "MoO₂Cl₂ → MoO₂Cl* + Cl*", "doubts": ["Some of these results are doubtful; see the notes after them."], "notes_on_the_results": {"doubts": ["Its top is a constrained structure, and no saddle.", "At 400 °C its product mostly falls back.", "No top was located before its product, and none is given. A constrained structure beyond that product stands in for one in its rates, which would be about the same without it.", "Other bonds changed too, or an inhibitor was pushed up, and the energies include that."]}}, {"equation": "O–[C₃H₉Si]* + MoO₂Cl₂ → O–MoOCl₂(O[C₃H₉Si])*, where the inhibitor's group is in square brackets", "r²SCAN+rVV10": {"reaction_energy_eV": -1.46}}], "notes_on_the_results": {"doubts": ["D3's coefficients for Mo switch near these structures, by a step of about 0.12 eV for each such atom, so HSE06-D3(BJ)'s values are less sure."]}}}, "comparison": {"about": "These are calculated steps on ideal slabs, and no forecast of whether or where a film grows, even where the methods agree. A rule that we built on such steps called 22 of 50 published cases of selective deposition rightly (44%), where always saying “no selectivity” gets 25. What follows comes from the same states as the rates above. The precursor's uptake is how often an empty site gains it for at least a second. Where the bound molecule stays that long, every collision is assumed to count, less any that a calculated saddle before that state turns back. Otherwise it's the collisions times the chance of its likeliest reaction that leaves its central atom there. It has a range where a product can fall back or carry that atom off, or where the whole molecule, if it ignored its neighbours, would fill most sites but leaves within a second, as the further step that uses that state up takes a second or no time. Where r²SCAN+rVV10 has a by-product leave within that second, its calculated exit is the further step, and gives no range. By our own criterion the inhibitor stays where a lone molecule takes the layer's form within 100 s at 100 Pa, and then can't return to the gas within a second. A form that loses an H to a metal, or an acidic one to a bare metallic nitride's N or a metal's adsorbed O (whose hop to the metal is assumed), stays instead unless it's over 0.2 eV uphill in free energy, with that H adsorbed or gone as H₂ at 0.1 Pa, and always where we lack the H's energy. The layer is then taken to be complete, unless heat removes one of its molecules, or takes one over the top of a scission on a metal (other than a β hydrogen's), within a second, which may only thin it, and the precursor then has no rate. Nor has it where a form that wouldn't last crosses such a top, or loses one of two fragments other than H, sooner than it returns to the gas. Otherwise, where no form stays the surface is taken to be clean, though a few molecules may still break there, and where only another form does, whose layer wasn't calculated, the precursor has no rate. A layer is full by our own cut-off on what a further molecule gains, and a missing molecule's site is as it was before the inhibitor came. Further bonds, cross-links and reactions of a molecule's leftover ligands are left out, and only a few sorts of loss were searched. A form that has given off a by-product is assumed not to return, though on a hydroxylated oxide it might, by taking a neighbouring OH's proton.", "the_inhibitor's_fate": {"hydroxylated SiGe": {"note": "These leave out its decomposition, which has no calculated rate.", "r²SCAN+rVV10": ["stays", "stays", "stays"], "rev-vdW-DF2": ["stays", "stays", "stays"], "optB88-vdW": ["stays", "stays", "stays"], "HSE06-D3(BJ)": ["stays", "stays", "stays"], "ωB97M-V": ["stays", "stays", "stays"]}, "HfO₂": {"r²SCAN+rVV10": ["stays", "thins or decomposes", "thins or decomposes"], "rev-vdW-DF2": ["stays", "thins or decomposes", "thins or decomposes"], "optB88-vdW": ["stays", "thins or decomposes", "thins or decomposes"], "HSE06-D3(BJ)": ["stays", "thins or decomposes", "thins or decomposes"], "ωB97M-V": ["stays", "thins or decomposes", "thins or decomposes"]}}, "log10_of_the_precursor's_uptake_on_hydroxylated SiGe_over_that_on_HfO₂": {"without the inhibitor": {"r²SCAN+rVV10": [-2.3, -2.8, -3.2], "rev-vdW-DF2": [-2.9, -3.3, -3.5], "optB88-vdW": [-1.8, -2.5, -2.9], "HSE06-D3(BJ)": [-1.4, -2.2, -2.6], "spread": [1.5, 1.1, 0.9]}}, "at_400_C": {"the inhibitor": "By r²SCAN+rVV10, on hydroxylated SiGe the inhibitor stays, and on HfO₂ it thins or decomposes. On hydroxylated SiGe no rate is given for the layer's loss by heat or H₂. On HfO₂ heat removes a better-held molecule of the layer in about 10^-2 s (C₃H₉OSi* + H* → C₃H₁₀OSi, +2.3 eV). What that leaves can differ from the calculated gap.", "without the inhibitor": "By r²SCAN+rVV10, on hydroxylated SiGe the precursor is taken up by reacting (O–H* + MoO₂Cl₂ → O–MoO₂Cl* + HCl), at about 10^1 s⁻¹. On hydroxylated SiGe a reaction whose path wasn't found could be faster. On HfO₂ the precursor is taken up by reacting (O–H* + MoO₂Cl₂ → O–MoO₂Cl* + HCl), at very roughly 10^4 s⁻¹. On HfO₂ the top is approximate, so the rate is rough. Its calculated uptake is at least tenfold faster on HfO₂ by all 4 methods. It's over 1 s⁻¹ on both by all 4 methods."}}}